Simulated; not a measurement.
{"formula": "Ba2MgZn3Ga4", "space_group": "P-4m2", "property": "plasma frequency and Fermi velocity", "method": {"name": "r²SCAN", "program": "The DFT code and BoltzTraP2 26.3.1", "known_error": "In our tests on 28 metals, its plasma frequencies missed the measured ones by 13% in the median and were mostly too high, most of all in the magnets Fe and FeSn, at 1.7 and 2.6 times the measured."}, "notes": ["BoltzTraP2 interpolated the bands from 1507 irreducible k-points. The sums over the Fermi surface are at 300 K, without spin–orbit coupling. The plasma frequency is Drude's, unscreened. All electrons are taken to have one mean free path λ, which isn't calculated. Correlations that make electrons heavier are left out."], "structure": {"cell": {"a": 4.529, "c": 11.131}, "sites": [["Ba", "2g", 0, 0.5, 0.2568], ["Mg", "1a", 0, 0, 0], ["Zn", "1b", 0.5, 0.5, 0], ["Zn", "2g", 0, 0.5, 0.6256], ["Ga", "1c", 0.5, 0.5, 0.5], ["Ga", "1d", 0, 0, 0.5], ["Ga", "2g", 0, 0.5, 0.8638]], "relaxed_in": "r²SCAN", "starting_structure": "a calculated one from the Alexandria database"}, "values": {"plasma_frequency_eV": 4.92, "rms_fermi_velocity_1e5_m_per_s": 7.07, "resistivity_times_mean_free_path_1e-16_ohm_m2": 14.9, "lowest_plasma_frequency_eV": 4.4, "highest_plasma_frequency_eV": 5.15, "resistivity_times_mean_free_path_along_best_axis_1e-16_ohm_m2": 13.1, "resistivity_times_mean_free_path_along_worst_axis_1e-16_ohm_m2": 20.5}, "ground_state": {"method": "r²SCAN", "program": "dft", "energy_above_hull_meV_per_atom": 51, "magnetic_order": "none"}, "notes_on_the_results": {"notes": ["The plasma frequency is 5.15 eV in the ab plane and 4.40 along c, with a root mean square of 4.92. On their own k-mesh, these sums have 0.42 states per eV and atom at the Fermi level.", "The resistivity times λ is 13.1 × 10⁻¹⁶ Ω m² in the ab plane and 20.5 along c, with a harmonic mean of 14.9."]}, "run_times": {"this_property": ["r²SCAN single point with band energies (10 atoms, 196 k-points, bands at 42 k-points): 28 s on 4 vCPUs (AMD EPYC).", "r²SCAN single point with band energies, 8 runs (10 atoms, 196 k-points): from 12 s (bands at 105 k-points) to 58 s (bands at 1,507 k-points) on 16 vCPUs (AMD EPYC), summing to 3.4 min.", "BoltzTraP2, band interpolation and Boltzmann transport, 5 runs (10 atoms, 6 bands): from 6 s (42 irreducible k-points) to 32 s (1,507 irreducible k-points) on 4 vCPUs (AMD EPYC), summing to 68 s.", "Together these used 61 vCPU-minutes."]}}